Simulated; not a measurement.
{"formula": "MgScMoO4", "space_group": "Imma", "property": "band gap", "method": {"name": "HSE06, without phonons or spin–orbit coupling", "program": "dft", "known_error": "In our one test on a magnet of a 4d or 5d metal HSE06's gap was about 2 eV wider than the measured one, and in 44 magnetic insulators of 3d metals it missed by 0.7 eV on average."}, "notes": ["Whether the gap is direct is judged in the zone of the magnetic cell, which is twice as large as the crystal's primitive cell and folds its bands.", "Excitations within a partly filled d shell can absorb light far below this gap.", "An atomic sphere holds only a third to three quarters of a 4d or 5d ion's spin.", "The remaining notes are on the crystal's structure and ground state.", "The gap in r²SCAN+U may be too narrow, but a U on Mo or W can also open a gap in a crystal that is really a metal.", "r²SCAN+U can choose the wrong magnetic order, or give one to a crystal that really has none."], "caution": "Some of these results are doubtful; see the notes after them.", "values": {"band_gap_eV": 3.13, "gap_type": "indirect", "least_direct_gap_eV": 3.25, "sizes_of_the_largest_moments_within_atomic_spheres_μB": {"Mo": 1.64}}, "structure": {"cell": {"a": 6.264, "b": 6.068, "c": 8.817}, "sites": [["Mg", "4e", 0, 0.25, 0.625], ["Sc", "4c", 0.25, 0.25, 0.25], ["Mo", "4a", 0, 0, 0], ["O", "8h", 0, 0.0165, 0.2424], ["O", "8i", 0.2418, 0.25, 0.0098]], "relaxed_in": "r²SCAN+U (U = 2.7 eV on Mo)", "starting_structure": "a calculated one from the Alexandria database"}, "ground_state": {"method": "r²SCAN+U", "program": "dft", "energy_above_hull_meV_per_atom": 13, "band_gap_eV": 3.35, "magnetic_order": "antiferromagnetic"}, "notes_on_the_results": {"notes": ["HSE06 can hold up moments and open a false gap in a compound of a 4d or 5d metal that is really a metal, as many ruthenates and molybdates are.", "The remaining notes are on the crystal's structure and ground state.", "A U works against bonds between atoms of Mo or W, and favours moments in their place. In this crystal, atoms of Mo or W have moments, and their polyhedra share edges or faces. Not all such neighbours really bond. But if these do, their moments, their couplings and the gap may be false, and a form with shorter bonds may be more stable. An oxide may also seem much more stable than it is: of 36 with such moments, the U lowered the energy above the hull in 28, and by over 100 meV per atom in 11."]}, "run_times": {"this_property": ["HSE06 single point with band energies (28 atoms, 3×3×3 k-mesh, bands at 8 k-points, spin-polarised): 52 s on 16 vCPUs (AMD EPYC).", "PBEsol+U single point (28 atoms, 8 k-points, spin-polarised): 9 s on 4 vCPUs (AMD EPYC).", "HSE06 single point (28 atoms, 3×3×3 k-mesh, spin-polarised): 45 s on 16 vCPUs (AMD EPYC).", "Together these used 26 vCPU-minutes."]}}